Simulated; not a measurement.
{"formula": "CaLaSi2", "space_group": "Pmc2_1", "property": "plasma frequency and Fermi velocity", "method": {"name": "r²SCAN", "program": "The DFT code and BoltzTraP2 26.3.1", "known_error": "In our tests on 28 metals, its plasma frequencies missed the measured ones by 13% in the median and were mostly too high, most of all in the magnets Fe and FeSn, at 1.7 and 2.6 times the measured."}, "notes": ["BoltzTraP2 interpolated the bands from 192 irreducible k-points. The sums over the Fermi surface are at 300 K, without spin–orbit coupling. The plasma frequency is Drude's, unscreened. All electrons are taken to have one mean free path λ, which isn't calculated. Correlations that make electrons heavier are left out.", "These are the figures of the magnetic order that is given, and can change much with that order."], "caution": "The crystal's structure or ground state is in some doubt; see the notes after the results.", "values": {"plasma_frequency_eV": 2.39, "rms_fermi_velocity_1e5_m_per_s": 3.04, "resistivity_times_mean_free_path_1e-16_ohm_m2": 29.9, "lowest_plasma_frequency_eV": 1.63, "highest_plasma_frequency_eV": 3.39, "resistivity_times_mean_free_path_along_best_axis_1e-16_ohm_m2": 16.8, "resistivity_times_mean_free_path_along_worst_axis_1e-16_ohm_m2": 51.5, "spin_polarisation_of_current_percent": 28}, "structure": {"cell": {"a": 3.952, "b": 5.924, "c": 8.455}, "sites": [["Ca", "2a", 0, 0.1364, 0], ["La", "2b", 0.5, 0.3547, 0.3613], ["Si", "2a", 0, 0.3716, 0.6474], ["Si", "2b", 0.5, 0.1383, 0.7128]], "relaxed_in": "r²SCAN", "starting_structure": "a calculated one from the Alexandria database"}, "ground_state": {"method": "r²SCAN", "program": "dft", "energy_above_hull_meV_per_atom": 37, "magnetic_order": "ferromagnetic", "kind_of_order_is_decided_in_this_method": false}, "notes_on_the_results": {"notes": ["The plasma frequency is 3.39 eV along a, 1.72 along b and 1.63 along c, with a root mean square of 2.39.", "The resistivity times λ is 16.8 × 10⁻¹⁶ Ω m² along a, 46.3 along b and 51.5 along c, with a harmonic mean of 29.9.", "The mean plasma frequency is 1.91 eV for the majority spin and 1.44 eV for the minority spin, which add in squares. In these sums the two spins have 0.18 and 0.40 states per eV and atom, with root-mean-square velocities of 4.33 and 2.20 × 10⁵ m/s. With one relaxation time, the current's spin polarisation is 28%, in favour of the majority spin.", "The remaining notes are on the crystal's structure and ground state.", "The magnetic order is undecided, since a rougher run with opposed spins, which are slight within the atomic spheres, ended near or below parallel spins and wasn't followed up. DFT often gives a metal weak moments that the real one lacks, so this one's may not be real."]}, "run_times": {"this_property": ["r²SCAN single point with band energies, 3 runs (8 atoms, 432 k-points, spin-polarised): from 27 s (bands at 84 k-points) to 45 s (bands at 320 k-points) on 16 vCPUs (AMD EPYC), summing to 1.7 min.", "BoltzTraP2, band interpolation and Boltzmann transport, 2 runs (8 atoms, 10 bands): 3 s (84 irreducible k-points) and 4 s (192 irreducible k-points) on 4 vCPUs (AMD EPYC).", "Together these used 27 vCPU-minutes."]}}